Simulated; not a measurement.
{"formula": "BaSrO2", "space_group": "R-3m", "property": "Seebeck coefficient against doping and temperature", "of": {"carriers": "electrons"}, "method": {"name": "Boltzmann equation at a constant relaxation time, on HSE06's bands with spin–orbit coupling, as our own script fitted them to its levels and r²SCAN's", "program": "The DFT code and BoltzTraP2 26.3.1"}, "notes": ["BoltzTraP2 interpolated the bands from 334 k-points that symmetry leaves distinct, and misses further points near the edges by about 1 meV.", "Each mass is that of one parabolic band with as many electrons and the same conductivity or Seebeck coefficient.", "The values without an axis are for grains of all orientations side by side.", "While one sign of carrier conducts, the coefficient depends on how the relaxation time changes with energy, and not on its length. The second set of values has scattering in proportion to the density of states, which in doped crystals missed measurements by more, nearly always falling short, and sometimes had the wrong sign.", "The highest power factor is sought among the dopings of 10¹⁷ to 10²¹ per cm³ that give the coefficient the carriers' own sign, and leave the Fermi level within 0.5 eV of the gap.", "Doping only moves the Fermi level in the static crystal's bands, which is crude at 10²¹ per cm³. Phonon drag and polarons are left out, and whether the crystal can be so doped or so heated isn't calculated.", "The remaining notes are on the crystal's structure and ground state.", "The gap in r²SCAN is typically 20 to 30% too narrow, by our tests."], "caution": "Some of these results are doubtful; see the notes after them.", "values": {"net_doping_per_cm3": [1e+18, 1e+19, 1e+20, 1e+21], "seebeck_coefficient_microvolt_per_K": {"300 K": [-517, -320, -141, -36], "600 K": [-606, -409, -218, -71], "900 K": [-659, -461, -267, -101]}, "seebeck_coefficient_with_scattering_by_density_of_states_microvolt_per_K": {"300 K": [-468, -274, -106, -23], "600 K": [-560, -363, -176, -46], "900 K": [-613, -415, -223, -69]}, "seebeck_coefficient_by_axis_microvolt_per_K": {"a": {"300 K": [-517, -321, -141, -37], "600 K": [-607, -409, -218, -71], "900 K": [-660, -462, -267, -102]}, "c": {"300 K": [-516, -320, -140, -36], "600 K": [-606, -408, -217, -69], "900 K": [-658, -460, -265, -99]}}, "conductivity_over_relaxation_time_1e18_per_ohm_m_s": {"300 K": [0.054, 0.54, 5.4, 52], "600 K": [0.054, 0.54, 5.4, 52], "900 K": [0.053, 0.53, 5.3, 51]}, "conductivity_over_relaxation_time_by_axis_1e18_per_ohm_m_s": {"a": {"300 K": [0.056, 0.56, 5.6, 54], "600 K": [0.056, 0.56, 5.5, 54], "900 K": [0.055, 0.55, 5.5, 54]}, "c": {"300 K": [0.051, 0.51, 5.0, 48], "600 K": [0.05, 0.5, 5.0, 47], "900 K": [0.049, 0.49, 4.9, 47]}}, "fermi_level_above_the_conduction_band_bottom_eV": {"300 K": [-0.09, -0.03, 0.06, 0.29], "600 K": [-0.23, -0.11, 0.02, 0.29], "900 K": [-0.4, -0.22, -0.03, 0.28]}, "conductivity_mass_in_electron_masses": {"300 K": [0.52, 0.52, 0.52, 0.54], "600 K": [0.52, 0.52, 0.53, 0.55], "900 K": [0.53, 0.53, 0.53, 0.55]}, "seebeck_mass_in_electron_masses": {"300 K": [1.2, 1.2, 1.2, 1.2], "600 K": [1.2, 1.2, 1.2, 1.2], "900 K": [1.2, 1.2, 1.2, 1.2]}, "highest_power_factor_over_relaxation_time_1e10_W_per_m_K2_s": {"300 K": 11, "600 K": 30, "900 K": 54}, "doping_at_that_power_factor_per_cm3": {"300 K": 1e+20, "600 K": 3e+20, "900 K": 6e+20}, "seebeck_coefficient_at_that_power_factor_microvolt_per_K": {"300 K": -130, "600 K": -131, "900 K": -134}, "gap_of_these_bands_eV": 3.94}, "structure": {"cell": {"a": 3.775, "c": 18.621}, "sites": [["Ba", "3a", 0, 0, 0], ["Sr", "3b", 0, 0, 0.5], ["O", "6c", 0, 0, 0.2448]], "relaxed_in": "r²SCAN", "starting_structure": "a calculated one from the Materials Project"}, "ground_state": {"method": "r²SCAN", "program": "dft", "energy_above_hull_meV_per_atom": 23, "magnetic_order": "none"}, "notes_on_the_results": {"notes": ["The bands are r²SCAN's, corrected by a fit to HSE06's own levels at 58 k-points. Near the edges the fit misses a point that is left out of it by about 4 meV, on average.", "The bands have a gap of 3.94 eV, against a gap of 2.98 eV in r²SCAN with spin–orbit coupling.", "Within 0.3 eV of their bottom, the conduction bands have minima at the zone-boundary point k = (0, 0.5, 1) (3 valleys). Here k is in the reciprocal axes of the conventional cell. Valleys with a barrier of under 15 meV between them count as one.", "The remaining notes are on the crystal's structure and ground state.", "Learned potentials relaxed some other structures of this formula and put them higher, and DFT didn't calculate them, so one may still be lower."], "on_the_method": {"known_error": "In our only tests with gaps over 1 eV in r²SCAN, on three oxides and TiCoSb, whose gaps reach 2.2 eV, it fell short of all 14 measured coefficients, typically by a third."}}, "run_times": {"this_property": ["r²SCAN+SOC single point with band energies, 5 runs (4 atoms, 108 k-points): from 6 s (bands at 4 k-points) to 17 s (bands at 74 k-points) on 4 vCPUs (AMD EPYC), summing to 57 s.", "r²SCAN+SOC single point with band energies (4 atoms, 108 k-points, bands at 222 k-points): 19 s on 16 vCPUs (AMD EPYC).", "Gaussian-process model of a hybrid's correction to the bands, 3 runs: 1 to 2 s each on 4 vCPUs (AMD EPYC), summing to 4 s.", "HSE06+SOC single point with band energies, 2 runs (4 atoms, 64 k-points, light settings): 24 s (bands at 20 k-points) and 29 s (bands at 28 k-points) on 16 vCPUs (AMD EPYC).", "BoltzTraP2, band interpolation and Boltzmann transport (4 atoms, 6 bands, 334 irreducible k-points): 6 s on 4 vCPUs (AMD EPYC).", "BoltzTraP2, band interpolation and search for valleys (4 atoms, 6 bands, 334 irreducible k-points): 5 s on 4 vCPUs (AMD EPYC).", "Together these used 24 vCPU-minutes."]}}